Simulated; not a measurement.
{"formula": "C7H13ClOPdS", "space_group": "P-1", "property": "Bader charges", "method": {"name": "r²SCAN+rVV10, with Bader's analysis of the density", "program": "our DFT code", "known_error": "In our tests on over 100 crystals, our DFT code's and VASP's mean charges of an element differed by 0.01 e in the median, and by about 0.3 e at most, in perchlorates, where our DFT code's match a calculation with all the electrons."}, "notes": ["Sites are numbered by element in the order of the structure's list, and are given only where an element's atoms differ by 0.05 e or more.", "A Bader charge is not an oxidation state: in a salt it's usually smaller, and in an alloy it also counts how the atoms share the space.", "Our own script averages the atoms' charges, and gives any maximum of the density on a bond between two like atoms of a non-metal or metalloid to those atoms.", "The remaining notes are on the crystal's structure and ground state.", "In a crystal of molecules, the gap in r²SCAN+rVV10 was typically 35 to 45% narrower than by G₀W₀ in our tests."], "structure": {"cell": {"a": 4.901, "b": 8.87, "c": 11.18, "alpha": 69.5, "beta": 90.49, "gamma": 81.31}, "sites": [["Pd", "2i", 0.2582, 0.489, 0.117], ["H", "2i", 0.0084, 0.4732, 0.6524], ["H", "2i", 0.0966, 0.8301, 0.3967], ["H", "2i", 0.1206, -0.0066, 0.8157], ["H", "2i", 0.1371, 0.1268, 0.426], ["H", "2i", 0.1997, 0.1655, 0.8469], ["H", "2i", 0.2304, 0.8773, 0.0497], ["H", "2i", 0.1928, 0.1285, 0.2678], ["H", "2i", 0.2244, 0.2342, 0.6124], ["H", "2i", 0.2485, 0.5467, 0.4527], ["H", "2i", 0.2344, 0.6284, 0.781], ["H", "2i", 0.371, 0.9208, 0.1787], ["H", "2i", 0.3866, 0.7657, 0.8394], ["H", "2i", 0.4172, -0.0056, 0.3998], ["C", "2i", 0.0244, 0.2244, 0.6547], ["C", "2i", 0.0524, 0.1232, 0.7973], ["C", "2i", 0.1286, 0.6062, 0.3615], ["C", "2i", 0.2313, 0.8508, 0.1525], ["C", "2i", 0.2928, 0.1164, 0.3589], ["C", "2i", 0.4142, 0.6864, 0.7834], ["C", "2i", 0.4804, 0.2412, 0.343], ["O", "2i", 0.458, 0.7203, 0.5656], ["S", "2i", 0.3774, 0.6352, 0.2352], ["Cl", "2i", 0.1398, 0.315, 0.0106]], "relaxed_in": "r²SCAN+rVV10", "starting_structure": "a measured one from the Crystallography Open Database"}, "values": {"mean_charges_e": {"Pd": 0.46, "H": 0.05, "C": 0.08, "O": -1.22, "S": 0.09, "Cl": -0.54}, "charges_of_unlike_sites_e": {"H1": 0.06, "H2": 0.04, "H3": 0.02, "H4": 0.04, "H5": 0.03, "H6": 0.07, "H7": 0.04, "H8": 0.06, "H9": 0.09, "H10": 0.05, "H11": 0.05, "H12": 0.04, "H13": 0.06, "C1": 0.01, "C2": 0.02, "C3": -0.1, "C4": -0.11, "C5": -0.08, "C6": -0.15, "C7": 0.97}, "mean_basin_volumes_Å3": {"Pd": 18.9, "H": 6.2, "C": 8.8, "O": 17.5, "S": 19.4, "Cl": 26.4}}, "ground_state": {"method": "r²SCAN+rVV10", "program": "our DFT code", "energy_above_hull_meV_per_atom": 133, "magnetic_order": "none"}, "notes_on_the_results": {"notes": ["The remaining notes are on the crystal's structure and ground state.", "Its volume ends 5% smaller than in the measured structure from which it began. The calculation leaves out thermal and zero-point expansion."]}, "run_times": {"this_property": ["Our DFT code, r²SCAN+rVV10 single point with Bader charges (48 atoms, 96 k-points): 28 s on 16 vCPUs (AMD EPYC)."]}}